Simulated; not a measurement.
{"property": "binding energies and charge levels of a defect pair", "host": "3C-SiC", "formula": "SiC", "space_group": "F-43m", "defect": "C on a site of Si next to O on a site of C", "symbol": "C_Si–O_C", "method": "The defects' values and the gaps are calculated by DFT, and not measured. The main ones are the hybrid HSE06's, with r²SCAN's beside them where those were obtained. The program is the DFT code, a plane-wave PAW code, at 420 eV, with one mean-value k-point in each supercell. In every functional the cell is held at r²SCAN's lattice, and the host's sites and the distances between them are r²SCAN's. At each charge r²SCAN relaxed many starts in the small cell (sites, bonds made or broken, spins and random moves), and the best of those in the main cell. HSE06 then relaxed the best few at the charges that might be stable, with further starts where a carrier might settle on one atom. In the main cell the lowest states' energies add r²SCAN's change from that k-point to a 2×2×2 mesh. Charged cells have Kumagai and Oba's correction (Phys. Rev. B 89, 195205), by our own code, with the static permittivity. Band edges are the perfect crystal's in the same functional, a hybrid's from a coarse mesh plus r²SCAN's change to a fine one, and they aren't shifted to the measured gap. As a check of the size, r²SCAN's lowest structures were relaxed again in the large cell. There is no spin–orbit coupling, dispersion term or vibrational energy. Each run's spin is collinear and fixed. Open shells with no net spin were tried only on dangling bonds in a covalent crystal, or where some moments had turned over by themselves. Holes on separate anions were mostly tried only with parallel spins, so their net spin is undecided.", "known_error": "Against 60 measured levels of pairs, most of them in Si and none a deep one in an oxide, this method's HSE06 missed by 0.09 eV on average and by at most 0.42, so close levels or spins may be in the wrong order, and 14 of the 60 came out metastable or at or beyond a band's edge. Against 18 measured binding energies HSE06 missed by 0.21 eV on average and by at most 0.74, nearly always binding too strongly. Other functionals' values weren't checked against measurements. Levels in wide-gap oxides and nitrides are probably less sure, since they move with the share of exact exchange. The large cell moved about 95% of r²SCAN's levels and bindings by 0.09 eV or less, though it tends to move a layered host's further. Searching 61 defects again, with three times the random moves, found a lower state in HSE06 for 5 of them, by 0.2 to 0.5 eV, and at 7 of 183 stable charges.", "definitions": "The two parts are nearest neighbours of their kinds of site, and an interstitial lies beside its partner or on an atom beside it. A binding energy is the separate parts' energy less the pair's, so it's positive where they attract. At a fixed charge the parts share it in the cheapest way that their counted states allow, which may leave a hole (h⁺) or an electron (e⁻) to the crystal. At a given Fermi level each has its own stable charge, and electrons come and go at that level. A neutral defect is the lowest of its neutral state and its charged ones with their carriers given to the crystal, at the band's edge or self-trapped. Each charge has the lowest sites, shape and spin that were found for it, so a level may join states on unlike sites. Levels are thermodynamic. Stable charges, structures and unlabelled values are HSE06's. A level at or just beyond an edge is of a localised state, and may lie inside the real gap, above all where HSE06's is too narrow. Another functional's values are for the same charges, from its own valence band, and may lie outside its own gap. They're left out where no such state was obtained in it, or its lowest isn't counted. A state isn't counted if a carrier has over 30% of its weight spread on the far half of the atoms, so shallow, hydrogen-like levels are missing, and such a donor or acceptor shows as charged across the gap. Nor is one in which the host breaks down at an extreme charge, by joining its anions with more holes than the parts bring or by further atoms leaving their sites, though most that have a milder charge's shape do count, as do most pairs with v_O at +2. Such states weren't searched in full. A state's energy is its cell's less the perfect cell's, with its electrons exchanged at the valence band's top and no reservoir for its atoms. Its nearest atoms are in Å from its middle. An atom's moment is the spin in its share of the cell, which can be a neighbour's dangling bond's. A small v is a vacancy.", "notes_with_values_in_HSE06_unless_they_name_another_method": [], "band_gap_eV": {"HSE06": 2.23, "r2SCAN": 1.71}, "binding_energies": {"at_fixed_charge": [{"reaction": "C_Si(0) + O_C(+2) → C_Si–O_C(+2)", "binding_eV": {"HSE06": 1.49, "r2SCAN": 1.56, "r2SCAN_in_the_large_cell": 1.55}}, {"reaction": "C_Si(0) + O_C(+1) → C_Si–O_C(+1)", "binding_eV": {"HSE06": 2.07, "r2SCAN": 2.11, "r2SCAN_in_the_large_cell": 2.08}}], "by_fermi_level_in_HSE06": [{"fermi_level": "the valence band's top", "reaction": "C_Si(0) + O_C(+2) → C_Si–O_C(+2)", "binding_eV": {"HSE06": 1.49}}, {"fermi_level": "mid-gap", "reaction": "C_Si(0) + O_C(+2) → C_Si–O_C(+2)", "binding_eV": {"HSE06": 1.49}}, {"fermi_level": "the conduction band's bottom", "reaction": "C_Si(0) + O_C(0) → C_Si–O_C(+1) + e⁻", "binding_eV": {"HSE06": 2.04}}], "between_neutral_defects_in_HSE06": {"binding_eV": {"HSE06": 2.05}, "with_their_carriers_in_the_crystal": []}, "further_apart_in_r2SCAN": {"charge": 2, "about": "Some pairings beyond nearest neighbours, on the nearest pair's kinds of site, each relaxed once at its spin, with no search. A negative energy means that it's bound more strongly.", "pairings": [{"sites_apart_Å": 3.61, "energy_above_the_nearest_pair_eV": {"r2SCAN": 1.47}}]}}, "stable_charges_in_HSE06": [2, 1], "charge_transition_levels": [{"transition": "(+2/+1)", "above_valence_band_eV": {"HSE06": 1.31, "r2SCAN": 0.88, "r2SCAN_in_the_large_cell": 0.87}, "below_conduction_band_in_HSE06_eV": 0.91}], "levels_at_or_just_beyond_an_edge_in_HSE06": [{"transition": "(+1/0)", "above_valence_band_eV": {"HSE06": 2.22, "r2SCAN": 1.76, "r2SCAN_in_the_large_cell": 1.7}, "below_conduction_band_in_HSE06_eV": 0.01}], "parts_alone": {"C_Si": {"stable_charges_in_HSE06": [0], "charge_transition_levels": []}, "O_C": {"stable_charges_in_HSE06": [2, 1, 0], "charge_transition_levels": [{"transition": "(+2/+1)", "above_valence_band_eV": {"HSE06": 1.89, "r2SCAN": 1.44, "r2SCAN_in_the_large_cell": 1.39}, "below_conduction_band_in_HSE06_eV": 0.34}, {"transition": "(+1/0)", "above_valence_band_eV": {"HSE06": 2.2, "r2SCAN": 1.74, "r2SCAN_in_the_large_cell": 1.66}, "below_conduction_band_in_HSE06_eV": 0.02}]}}, "states": [{"method": "HSE06, with r²SCAN's change to the finer mesh in its energy", "charge": 2, "stable_for_fermi_levels_eV": [0.0, 1.31], "net_spin_μB": 0, "structure": "One O lies 0.32 Å from a 4-fold site of C, with 3 Si at 1.84 Å. One C lies 0.52 Å from a 4-fold site of Si, with 3 C at 1.52 Å. Those two atoms are 2.72 Å apart.", "energy_eV": {"HSE06": 69.73}, "of_which_Kumagai_Oba_correction_eV": 0.481, "nearest_atoms": ["O -0.79 -0.79 0.79", "C 0.79 0.79 -0.79", "C 1.46 1.46 0.39", "C 1.46 -0.39 -1.46", "C -0.39 1.47 -1.46", "Si 0.46 -1.74 1.74", "Si -1.74 -1.74 -0.46", "Si -1.74 0.47 1.74"]}, {"method": "HSE06, with r²SCAN's change to the finer mesh in its energy", "charge": 1, "stable_for_fermi_levels_eV": [1.31, 2.22], "net_spin_μB": 1, "structure": "One C lies 0.54 Å from a 4-fold site of Si, with 3 C at 1.56 Å. One O lies 0.34 Å from a 4-fold site of C, with 3 Si at 1.83 to 1.84 Å. Those two atoms are 2.77 Å apart. Its largest moments, in μB, are 0.52 on C.", "energy_eV": {"HSE06": 71.043}, "of_which_Kumagai_Oba_correction_eV": 0.099, "nearest_atoms": ["C -0.80 -0.80 -0.80", "O 0.80 0.80 0.80", "C 0.41 -1.50 -1.50", "C -1.50 -1.50 0.41", "C -1.50 0.41 -1.50", "Si 1.74 1.74 -0.46", "Si -0.46 1.74 1.74", "Si 1.74 -0.46 1.74"]}, {"method": "HSE06, with r²SCAN's change to the finer mesh in its energy", "charge": 0, "stable_for_fermi_levels_eV": null, "net_spin_μB": 0, "structure": "One C lies 0.60 Å from a 4-fold site of Si, with 3 C at 1.56 to 1.57 Å. One O lies 0.35 Å from a 4-fold site of C, with 3 Si at 1.83 to 1.84 Å. Those two atoms are 2.83 Å apart.", "energy_eV": {"HSE06": 73.26}, "of_which_Kumagai_Oba_correction_eV": 0}], "search": {"charges_tried": [-2, -1, 0, 1, 2, 3, 4], "r2SCAN_relaxations_in_the_small_cell": 257, "r2SCAN_relaxations_in_the_main_cell": 12, "HSE06_relaxations": 5}, "host_crystal": {"lattice": "relaxed in r²SCAN", "primitive_cell_Å": ["2.1781 -2.1781 0.0000", "-2.1781 0.0000 -2.1781", "2.1781 2.1781 0.0000"], "atoms_Å": ["Si 0.0000 0.0000 0.0000", "C 1.0891 -1.0891 -1.0891"], "static_permittivity_in_r2SCAN_xx_yy_zz": [9.8, 9.8, 9.8], "supercells": {"small": {"atoms": 90, "nearest_image_Å": 10.2}, "main": {"atoms": 216, "nearest_image_Å": 13.1, "matrix": [[-3, 0, 3], [-3, 0, -3], [-3, -6, -3]], "k_point": [0.23, -0.23, -0.25]}, "large": {"atoms": 512, "nearest_image_Å": 17.4}}}, "run_times": ["search of many r²SCAN relaxations, four at a time, in the small cell, 10 runs (90 atoms): 289 to 726 s each on 16 vCPUs (AMD EPYC, Intel Xeon).", "r²SCAN relaxation, in the main cell, 14 runs: 47 to 224 s each on 8 vCPUs (AMD EPYC, Intel Xeon).", "HSE06 band edges, in the primitive cell (2 atoms): 6 s on 32 vCPUs (AMD EPYC).", "r²SCAN band edges, in the primitive cell, 2 runs (2 atoms): 4 to 17 s each on 32 vCPUs (AMD EPYC).", "HSE06 relaxation, in the main cell, 6 runs: 5 to 10 s each on one H100.", "r²SCAN single point, in the main cell on 2×2×2 k-points, 10 runs: 61 to 140 s each on 16 vCPUs (AMD EPYC).", "r²SCAN single point, in the main cell, 3 runs: 46 to 74 s each on 8 vCPUs (AMD EPYC).", "r²SCAN relaxation, in the large cell, 4 runs: 6 to 10 s each on one H100."]}